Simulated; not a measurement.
{"material": "amorphous SiO₂/largely crystalline HfO₂ with an oxide layer of W", "family": "dipole layers between amorphous silica and largely crystalline hafnia", "design": {"dopant": "W", "codopant": null, "share": 50}, "added_cations_1e14_per_cm2": {"W": 7.26}, "method": "Learned potentials made this structure. NEP89 quenched the two films, and PET-MAD relaxed them, and then, with every mass set to 25 u, melted the middle of the stack at 5000 K, held it at 3200 K for 4.5 ps, cooled it to 1400 K in 9 ps and then to 100 K, and relaxed it. r²SCAN at 500 eV (PAW, Γ point, dipole correction) then relaxed it for up to 12 steps, towards 0.12 eV/Å. Atoms tagged 0 stayed where the potentials put them, and those tagged 2 moved as one body. The undoped stacks' and crystalline oxides' values were calculated beforehand in the DFT code, with the same PAW files. A threshold shift is the vacuum step of a blank, which is the same stack with a layer of HfO₂, less this stack's.", "check_against_measurements": "This method missed its check: for six elements, differences between mean shifts were 0.32 V off, where 0.25 was allowed and predicting no change gives 0.44. That supports a large change's direction, and not its size. The other quantities are unchecked. No measured shift was compared for W.", "limits": "There is no silicon channel, gate metal or fixed charge, and the layer was put at the interface by hand. The potentials have no explicit long-range electrostatics. PET-MAD's energies favour large dipoles more than r²SCAN's do, so it probably exaggerates differences between layers. The slab's free faces can set its gap. The melt's height is fixed by an assumed volume for each oxide, which the added thickness mostly repeats.", "note": "This is one small glass. Its step scatters from glass to glass by 0.6 to 1.2 V, depending on the layer, so only the mean of many is a prediction. A state's shares are as the DFT code divides it among the atoms, and another division would give other shares.", "zero_of_the_shifts": "The blank only adds HfO₂ to HfO₂, which should shift nothing, yet its vacuum step lies 0.26 ± 0.05 V from that of the stack with no layer, for an unknown cause. So the zero of these shifts is unsure by about that much, and those from the blank were mostly more negative than the measured ones. This layer's mean shift is negative from the blank and positive from the stack with no layer, so the calculation doesn't show which way it moves a threshold.", "threshold_shift_of_all_cells_V": {"mean": -0.239, "standard_error": 0.08, "cells": 127, "mean_from_the_stack_with_no_layer": 0.022}, "r2SCAN": {"vacuum_step_hafnia_less_silica_eV": -0.441, "slab_gap_eV": 2.059, "highest_filled_state_shares": {"Si": 0.0, "O": 0.96, "Hf": 0.04, "W": 0.0}, "lowest_empty_state_shares": {"Si": 0.01, "O": 0.4, "Hf": 0.01, "W": 0.58}, "threshold_shift_V": -1.534, "largest_force_left_eV_per_angstrom": 0.113, "dopants": {"W": {"effective_coordination_number": 4.38, "oxygen_bond_angstrom": 1.827, "share_of_its_oxygens_on_Si": 0.11, "share_of_its_oxygens_on_Hf": 0.71}}, "Si_O_Si_bridges": 46, "oxygens_on_one_Si": 4, "O_O_bonds": 0}, "structure_from_the_learned_potentials": {"cell_angstrom": [10.5, 10.5, 31.0], "elements": "Si Si O O O Si O Si Si O O Si O O Si O O O O O O Si O O Si Si Si Si O O O Si O O O O Si O Si O O O O O Si O O O Si O O Si O Si O O Si O O O Si O Si O O O O O Si O Si O O O O Hf O Hf O Hf O O Hf O Hf Hf O O Hf O O O Hf O Hf O Hf O O O Hf O Hf O Hf Hf O Hf O O O O O O O O O O O O Hf O O O O Hf Hf O O Hf O O O Hf Hf Hf O Hf O O Hf O O O O O O W W W O O O O O O O W O O O O W O W O W O O O O W O O O O", "tags": "01101100010001111011011010111101100111011111110010010011101000001100010021211111222212222112121221111122111221211121212122121212122221222111221111111111111111111111111111111111", "positions_angstrom": [[5.265, 9.789, 6.364], [7.47, 5.82, 9.413], [3.98, 3.06, 20.928], [4.364, 3.748, 6.769], [8.611, 5.49, 10.512], [1.824, 5.636, 12.169], [2.082, 4.79, 7.419], [4.171, 7.804, 8.377], [0.012, 1.104, 7.091], [3.42, 1.736, 12.133], [4.382, 6.175, 8.097], [0.307, 8.926, 6.099], [2.952, 1.602, 7.574], [8.886, 1.63, 12.731], [9.198, 8.321, 11.559], [7.487, 3.712, 13.061], [6.152, 5.838, 13.16], [5.263, 8.869, 7.741], [9.718, 3.474, 11.372], [9.188, 9.916, 11.691], [6.665, 4.502, 8.889], [3.729, 8.149, 11.535], [1.796, 2.93, 9.32], [0.81, 10.486, 6.202], [9.976, 0.468, 12.594], [8.231, 9.89, 6.336], [0.292, 7.178, 13.957], [6.421, 6.985, 12.006], [2.83, 6.889, 12.011], [0.979, 5.761, 13.562], [0.596, 0.721, 8.589], [6.148, 4.303, 13.746], [2.584, 4.23, 12.13], [3.448, 6.298, 5.728], [4.139, 8.991, 5.438], [7.856, 7.697, 12.216], [2.53, 0.489, 11.625], [7.244, 2.642, 10.696], [2.056, 1.378, 8.907], [3.054, 9.528, 12.079], [9.347, 8.1, 9.955], [9.405, 7.127, 14.805], [6.396, 6.588, 10.396], [4.796, 3.544, 13.311], [10.039, 4.749, 10.438], [8.531, 3.775, 15.567], [1.498, 8.148, 5.308], [10.365, 4.466, 8.896], [8.297, 2.892, 11.936], [6.758, 9.815, 5.677], [2.825, 8.132, 7.519], [6.035, 3.301, 9.807], [8.307, 6.558, 8.188], [2.994, 7.885, 5.911], [3.896, 8.117, 9.925], [2.748, 0.479, 10.016], [3.878, 3.286, 12.03], [8.932, 0.849, 6.728], [10.45, 7.874, 12.521], [9.318, 9.075, 5.41], [3.603, 5.219, 6.989], [0.397, 2.699, 6.98], [4.455, 2.186, 7.375], [5.073, 0.924, 6.538], [4.802, 3.738, 10.772], [0.756, 5.65, 10.962], [5.297, 2.321, 8.774], [10.45, 8.149, 7.518], [1.056, 3.74, 8.089], [5.2, 8.029, 12.191], [9.045, 8.014, 8.347], [8.076, 9.159, 7.769], [2.133, 5.664, 25.632], [0.259, 9.684, 19.872], [9.129, 5.664, 25.629], [5.85, 7.208, 18.606], [4.94, 3.326, 18.131], [0.788, 5.49, 18.476], [2.744, 9.823, 21.849], [7.857, 10.258, 17.722], [9.122, 2.855, 25.688], [2.128, 0.414, 25.638], [0.38, 1.706, 25.266], [0.384, 0.452, 23.683], [9.121, 3.256, 20.499], [9.135, 9.543, 24.169], [9.134, 0.415, 25.64], [0.379, 3.178, 23.88], [3.881, 6.954, 25.264], [10.166, 1.735, 19.481], [5.354, 6.857, 21.768], [5.63, 8.104, 25.692], [5.863, 3.206, 20.213], [5.626, 0.414, 25.625], [7.266, 5.943, 21.575], [7.388, 0.447, 23.682], [2.132, 4.292, 24.161], [0.481, 2.412, 15.116], [5.112, 5.387, 19.634], [4.233, 1.187, 16.63], [3.994, 8.314, 21.428], [4.741, 0.696, 19.667], [9.126, 4.289, 24.163], [7.367, 5.7, 23.682], [0.504, 5.865, 21.595], [3.8, 5.195, 21.486], [6.215, 1.235, 14.734], [5.624, 4.294, 24.165], [2.133, 2.856, 25.689], [9.153, 4.482, 22.09], [2.131, 8.106, 25.69], [5.995, 1.694, 21.804], [7.852, 10.108, 19.835], [7.488, 1.977, 19.942], [7.385, 8.424, 23.88], [10.222, 10.487, 14.144], [5.626, 5.662, 25.643], [8.88, 1.728, 21.917], [3.869, 0.445, 23.677], [0.241, 4.438, 20.132], [5.631, 9.535, 24.161], [5.623, 2.854, 25.689], [2.525, 6.915, 21.562], [3.882, 8.42, 23.872], [1.113, 1.355, 17.334], [3.876, 1.705, 25.258], [3.99, 0.983, 21.544], [3.878, 3.168, 23.864], [7.557, 4.493, 20.075], [7.38, 6.953, 25.266], [0.384, 8.424, 23.87], [0.385, 5.701, 23.677], [7.373, 3.174, 23.87], [9.156, 8.36, 20.312], [0.384, 6.958, 25.26], [2.132, 9.542, 24.163], [3.885, 5.697, 23.68], [4.364, 10.143, 18.097], [2.016, 4.486, 22.12], [4.358, 8.328, 19.401], [7.376, 1.708, 25.26], [9.136, 8.104, 25.692], [2.333, 9.779, 18.093], [7.34, 7.287, 19.933], [2.322, 0.031, 15.118], [0.216, 6.958, 19.818], [2.232, 1.247, 20.182], [3.839, 4.782, 18.123], [8.718, 7.524, 16.538], [1.007, 0.617, 19.13], [5.496, 9.761, 21.976], [5.8, 4.405, 21.999], [7.205, 6.716, 16.962], [6.148, 9.199, 17.813], [9.124, 6.97, 21.784], [3.862, 8.691, 16.392], [0.97, 0.75, 12.013], [9.715, 2.878, 16.381], [4.607, 6.115, 17.235], [0.36, 9.465, 16.567], [10.079, 3.861, 17.822], [8.689, 9.621, 21.99], [2.127, 8.489, 16.559], [8.13, 9.196, 15.998], [5.692, 2.124, 16.081], [5.953, 3.903, 15.374], [7.556, 0.616, 21.479], [6.779, 1.533, 17.373], [9.981, 6.39, 17.202], [2.689, 5.262, 19.531], [8.936, 8.517, 18.184], [0.752, 0.506, 15.608], [2.314, 4.421, 17.236], [1.467, 7.868, 14.898], [1.97, 7.078, 17.548], [9.134, 1.177, 16.689]]}, "structure_after_r2SCAN": {"cell_angstrom": [10.5, 10.5, 31.0], "elements": "Si Si O O O Si O Si Si O O Si O O Si O O O O O O Si O O Si Si Si Si O O O Si O O O O Si O Si O O O O O Si O O O Si O O Si O Si O O Si O O O Si O Si O O O O O Si O Si O O O O Hf O Hf O Hf O O Hf O Hf Hf O O Hf O O O Hf O Hf O Hf O O O Hf O Hf O Hf Hf O Hf O O O O O O O O O O O O Hf O O O O Hf Hf O O Hf O O O Hf Hf Hf O Hf O O Hf O O O O O O W W W O O O O O O O W O O O O W O W O W O O O O W O O O O", "tags": "01101100010001111011011010111101100111011111110010010011101000001100010021211111222212222112121221111122111221211121212122121212122221222111221111111111111111111111111111111111", "positions_angstrom": [[5.265, 9.789, 6.364], [7.496, 5.814, 9.41], [4.742, 3.436, 20.763], [4.364, 3.748, 6.769], [8.646, 5.494, 10.508], [1.939, 5.66, 12.155], [2.082, 4.79, 7.419], [4.171, 7.804, 8.377], [0.012, 1.104, 7.091], [3.572, 1.756, 12.13], [4.382, 6.175, 8.097], [0.307, 8.926, 6.099], [2.952, 1.602, 7.574], [8.934, 1.68, 12.724], [9.357, 8.41, 11.53], [7.57, 3.839, 12.957], [6.251, 5.989, 13.074], [5.263, 8.869, 7.741], [9.767, 3.46, 11.32], [9.345, 10.0, 11.689], [6.665, 4.502, 8.889], [3.815, 8.201, 11.513], [1.794, 2.93, 9.316], [0.81, 10.486, 6.202], [10.107, 0.596, 12.568], [8.231, 9.89, 6.336], [0.685, 7.454, 13.855], [6.544, 7.131, 11.943], [2.989, 6.873, 11.938], [1.193, 5.931, 13.582], [0.596, 0.721, 8.589], [6.264, 4.475, 13.658], [2.644, 4.224, 12.144], [3.448, 6.298, 5.728], [4.139, 8.991, 5.438], [8.004, 7.79, 12.183], [2.632, 0.545, 11.603], [7.275, 2.62, 10.669], [2.056, 1.378, 8.907], [3.086, 9.555, 12.05], [9.407, 8.144, 9.931], [9.846, 7.549, 14.755], [6.474, 6.675, 10.356], [4.895, 3.677, 13.32], [10.082, 4.764, 10.441], [8.859, 4.068, 15.496], [1.498, 8.148, 5.308], [10.365, 4.466, 8.896], [8.338, 2.914, 11.892], [6.758, 9.815, 5.677], [2.825, 8.132, 7.519], [6.059, 3.291, 9.799], [8.307, 6.558, 8.188], [2.994, 7.885, 5.911], [3.923, 8.166, 9.904], [2.828, 0.521, 9.994], [3.972, 3.323, 12.06], [8.932, 0.849, 6.728], [10.698, 7.988, 12.382], [9.318, 9.075, 5.41], [3.603, 5.219, 6.989], [0.397, 2.699, 6.98], [4.455, 2.186, 7.375], [5.073, 0.924, 6.538], [4.862, 3.77, 10.779], [0.809, 5.635, 10.995], [5.297, 2.321, 8.774], [10.45, 8.149, 7.518], [1.056, 3.74, 8.089], [5.315, 8.174, 12.117], [9.045, 8.014, 8.347], [8.076, 9.159, 7.769], [2.911, 6.089, 25.466], [0.972, 10.153, 19.744], [9.907, 6.089, 25.463], [6.514, 7.594, 18.633], [5.632, 3.713, 17.962], [1.498, 5.934, 18.262], [3.474, 10.264, 21.685], [8.392, 10.702, 17.694], [9.9, 3.279, 25.522], [2.906, 0.838, 25.472], [1.158, 2.13, 25.1], [1.162, 0.877, 23.517], [9.881, 3.659, 20.325], [9.913, 9.968, 24.003], [9.912, 0.84, 25.474], [1.157, 3.603, 23.714], [4.659, 7.379, 25.099], [10.968, 2.223, 19.246], [6.111, 7.26, 21.469], [6.408, 8.528, 25.526], [6.613, 3.595, 20.014], [6.404, 0.838, 25.459], [8.072, 6.32, 21.415], [8.167, 0.871, 23.516], [2.91, 4.716, 23.995], [0.822, 2.712, 14.824], [5.85, 5.701, 19.473], [4.626, 1.536, 16.628], [4.69, 8.702, 21.349], [5.542, 1.064, 19.51], [9.904, 4.714, 23.997], [8.145, 6.125, 23.516], [1.282, 6.263, 21.416], [4.564, 5.567, 21.317], [6.46, 1.57, 14.6], [6.402, 4.718, 23.999], [2.911, 3.281, 25.523], [9.919, 4.884, 21.913], [2.909, 8.531, 25.524], [6.778, 2.1, 21.642], [8.496, 10.466, 19.768], [8.264, 2.356, 19.73], [8.163, 8.849, 23.714], [10.497, 10.722, 14.105], [6.404, 6.086, 25.477], [9.685, 2.135, 21.731], [4.647, 0.869, 23.511], [0.949, 4.87, 19.887], [6.41, 9.96, 23.995], [6.401, 3.279, 25.523], [3.252, 7.291, 21.435], [4.66, 8.845, 23.706], [1.754, 1.67, 17.026], [4.654, 2.129, 25.092], [4.77, 1.369, 21.38], [4.656, 3.593, 23.698], [8.314, 4.881, 19.906], [8.158, 7.378, 25.1], [1.162, 8.849, 23.704], [1.163, 6.126, 23.512], [8.151, 3.599, 23.704], [9.924, 8.771, 20.199], [1.162, 7.382, 25.094], [2.91, 9.967, 23.997], [4.663, 6.122, 23.515], [4.946, 10.466, 18.04], [2.772, 4.863, 21.931], [4.945, 8.724, 19.308], [8.154, 2.132, 25.095], [9.914, 8.529, 25.526], [2.911, 10.063, 17.842], [8.135, 7.684, 19.819], [2.736, 0.43, 14.713], [1.008, 7.397, 19.657], [3.066, 1.567, 19.801], [4.552, 5.2, 17.919], [9.329, 8.013, 16.514], [1.713, 1.005, 18.872], [6.215, 10.163, 21.829], [6.562, 4.812, 21.832], [7.885, 7.144, 17.029], [6.725, 9.556, 17.756], [9.92, 7.369, 21.647], [4.438, 9.151, 16.044], [1.075, 0.901, 11.916], [10.195, 3.263, 16.176], [5.329, 6.605, 17.151], [0.944, 9.77, 16.339], [10.849, 4.34, 17.424], [9.481, 10.045, 21.856], [2.738, 8.844, 16.269], [8.66, 9.652, 15.97], [6.053, 2.44, 16.0], [6.19, 4.236, 15.296], [8.337, 1.037, 21.346], [7.254, 1.84, 17.18], [10.663, 6.913, 17.11], [3.43, 5.688, 19.324], [9.637, 9.041, 18.098], [1.218, 0.84, 15.393], [3.066, 4.831, 17.001], [1.961, 8.164, 14.637], [2.722, 7.422, 17.261], [9.706, 1.602, 16.739]]}, "run_times": ["melt and quench of 2 cells with the learned potential PET-MAD, 64 runs (176 atoms): 2,266 to 5,828 s each on 4 vCPUs (AMD EPYC, Intel Xeon).", "r²SCAN relaxation, 126 runs (176 atoms): 113 to 816 s each on 16 vCPUs (AMD EPYC, Intel Xeon).", "HSE06 single point, 4 runs (176 atoms): 574 to 992 s each on 16 vCPUs (AMD EPYC, Intel Xeon).", "r²SCAN relaxation (176 atoms): 554 s on 16 vCPUs (AMD EPYC)."]}